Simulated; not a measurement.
{"formula": "MnIrO4", "space_group": "I4_1md", "property": "orbital make-up of the electronic states", "method": {"name": "r²SCAN+U (U = 1.7 eV on Mn), with Löwdin's projections of the states", "program": "our DFT code", "known_error": "In our tests on eleven compounds of Cr to Ni, VASP's U, which acts on other orbitals than our DFT code's, gave the d states 1 to 9 points more of the valence edge, in one made the lowest empty state another band's, and moved the d states' centre up by up to 0.4 eV and the anion's p down by up to 0.6 in the five where those were compared, while another choice of orbitals often changes a share by 10 to 60% of itself."}, "notes": ["Our DFT code projects the states on free atoms' orbitals, made orthogonal by Löwdin's method, and our own script averages over energy, so counts and shares are approximate.", "A shell's centre is the mean energy of the middle 80% of its filled states, over all its element's atoms, and its marks are the means around their 10% and 90% points. Its count includes its share of the bonds, so a formally empty shell has one too.", "What a shell has below the lowest energy that is counted, as in the 2s bands of N, O and F, is left out, so its count can be short.", "Energies are from the Fermi level, and states are counted down to −12 eV. A shell may have gaps between its marks, so its centre is a mean and needn't be a level. Weight in a distant band can pull a mark far out, and the centre too.", "The U lowers the filled states of the shell that it acts on and raises the empty ones, so these figures depend on its size.", "Densities of states are of both spins, and are converged to about 5%, except beside narrow peaks and in dips. Those at the Fermi level are averaged over about 0.1 eV, so beside a steep edge they take in its tail.", "The rest of the states lies in shells that aren't named, such as most elements' outer s, or in no orbital, as between the atoms. Most metals' empty p shells aren't projected on, so their neighbours' counts and shares take in part of that weight.", "These states are calculated without spin–orbit coupling, which would split Ir 5d.", "The remaining notes are on the crystal's structure and ground state.", "The magnetic orders were compared without spin–orbit coupling, which is strong on Ir, and can change which is lowest.", "r²SCAN+U can choose the wrong magnetic order, or give one to a crystal that really has none."], "caution": "The crystal's structure or ground state is in some doubt; see the notes after the results.", "values": {"filled_shells": {"Mn 3d": {"electrons_per_atom": 4.8, "centre_eV": -4.95, "lower_mark_eV": -7.3, "upper_mark_eV": -1.9}, "Ir 5d": {"electrons_per_atom": 6.6, "centre_eV": -3.82, "lower_mark_eV": -7.9, "upper_mark_eV": -0.5}, "O 2p": {"electrons_per_atom": 4.9, "centre_eV": -4.72, "lower_mark_eV": -7.7, "upper_mark_eV": -1.6}}, "states_at_the_fermi_level_per_eV_per_atom": 0.31, "mean_states_per_eV_per_atom_in_ranges_from_the_fermi_level": {"−1.5 to 0 eV": 0.45, "−0.3 to 0 eV": 0.53, "0 to 0.3 eV": 0.25, "0 to 1.5 eV": 0.27}, "shares_at_the_fermi_level_percent": {"O 2p": 38, "Ir 5d": 36, "Mn 3d": 21, "the rest": 5}, "states_at_the_fermi_level_per_eV_per_atom_of_its_element": {"Mn 3d": 0.39, "Ir 5d": 0.66, "O 2p": 0.17}}, "structure": {"cell": {"a": 6.347, "c": 6.043}, "sites": [["Mn", "4a", 0, 0, 0], ["Ir", "4a", 0, 0, 0.4971], ["O", "8b", 0, 0.1949, 0.7531], ["O", "8b", 0, 0.1943, 0.2397]], "relaxed_in": "r²SCAN+U (U = 1.7 eV on Mn)", "starting_structure": "a calculated one from the Alexandria database"}, "ground_state": {"method": "r²SCAN+U", "program": "our DFT code", "energy_above_hull_meV_per_atom": 16, "magnetic_order": "ferrimagnetic", "kind_of_order_is_decided_in_this_method": false}, "notes_on_the_results": {"notes": ["Within 1.5 eV of the Fermi level the density of states, per eV and atom and averaged over about 0.1 eV, is highest (0.66) at −0.25 eV. It stays above half of that from −0.58 to −0.03 eV. Within 1.5 eV of the Fermi level it is lowest (0.19) at the upper end of that range.", "The remaining notes are on the crystal's structure and ground state.", "The magnetic order is undecided, since the lowest states are too close to rank with confidence.", "The electrons with a U may settle in several states, and this is the lowest that a search found in this cell.", "The crystal comes out as a metal with its U, which suits insulators: a U favours moments, and an order of charges or orbitals that would open a gap can be missed.", "Spin–orbit coupling takes the ground state's density of states at the Fermi level from 0.31 to 0.40 per eV per atom."]}, "run_times": {"this_property": ["Our DFT code, r²SCAN+U single point with density of states (12 atoms, 8×8×8 k-mesh, 15×15×15 k-mesh for the density of states, spin-polarised): 80 s on 16 vCPUs (AMD EPYC)."]}}